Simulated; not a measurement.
{"formula": "Na5Fe3F14", "space_group": "P2_1/c", "property": "orbital make-up of the electronic states", "method": {"name": "r²SCAN+U (U = 2.5 eV on Fe), with Löwdin's projections of the states", "program": "our DFT code", "known_error": "In our tests on eleven compounds of Cr to Ni, VASP's U, which acts on other orbitals than our DFT code's, gave the d states 1 to 9 points more of the valence edge, in one made the lowest empty state another band's, and moved the d states' centre up by up to 0.4 eV and the anion's p down by up to 0.6 in the five where those were compared, while another choice of orbitals often changes a share by 10 to 60% of itself."}, "notes": ["Our DFT code projects the states on free atoms' orbitals, made orthogonal by Löwdin's method, and our own script averages over energy, so counts and shares are approximate.", "A shell's centre is the mean energy of the middle 80% of its filled states, over all its element's atoms, and its marks are the means around their 10% and 90% points. Its count includes its share of the bonds, so a formally empty shell has one too.", "What a shell has below the lowest energy that is counted, as in the 2s bands of N, O and F, is left out, so its count can be short.", "Energies are from the valence-band top, and states are counted down to −12 eV. A shell may have gaps between its marks, so its centre is a mean and needn't be a level. Weight in a distant band can pull a mark far out, and the centre too.", "The U lowers the filled states of the shell that it acts on and raises the empty ones, so these figures depend on its size.", "The shares of the highest filled and the lowest empty state are means over any states that are degenerate with them. Those within 0.3 eV can differ, since a flatter band nearby can outweigh that state.", "The rest of the states lies in shells that aren't named, such as most elements' outer s, or in no orbital, as between the atoms. Most metals' empty p shells aren't projected on, so their neighbours' counts and shares take in part of that weight.", "The remaining notes are on the crystal's structure and ground state.", "In our tests on five chlorides and bromides, the gap in r²SCAN with a U was up to 1.5 eV too narrow. We have tested no fluoride, whose gap may be several eV too narrow.", "r²SCAN+U can choose the wrong magnetic order, or give one to a crystal that really has none."], "caution": "The crystal's structure or ground state is in some doubt; see the notes after the results.", "structure": {"cell": {"a": 7.385, "b": 7.293, "c": 12.623, "beta": 124.91}, "sites": [["Na", "2a", 0, 0, 0], ["Na", "4e", 0.0086, 0.2403, 0.735], ["Na", "4e", 0.4942, 0.6913, 0.2517], ["Fe", "2b", 0.5, 0, 0], ["Fe", "2c", 0, 0, 0.5], ["Fe", "2d", 0.5, 0, 0.5], ["F", "4e", 0.1145, 0.6557, 0.1479], ["F", "4e", 0.1455, 0.2138, 0.6063], ["F", "4e", 0.1811, 0.005, 0.8832], ["F", "4e", 0.2525, 0.5789, 0.0007], ["F", "4e", 0.3052, 0.0601, 0.3224], ["F", "4e", 0.4556, 0.5688, 0.6308], ["F", "4e", 0.4927, 0.2524, 0.0551]], "relaxed_in": "r²SCAN+U (U = 2.5 eV on Fe)", "starting_structure": "a measured one from the Crystallography Open Database"}, "values": {"filled_shells": {"Fe 3d": {"electrons_per_atom": 5.5, "centre_eV": -5.27, "lower_mark_eV": -6.7, "upper_mark_eV": -1.5}, "F 2p": {"electrons_per_atom": 5.7, "centre_eV": -2.32, "lower_mark_eV": -4.6, "upper_mark_eV": -1.1}}, "shares_within_0.3_eV_of_the_valence_band_top_percent": {"F 2p": 73, "Fe 3d": 25, "the rest": 2}, "shares_within_0.3_eV_of_the_conduction_band_bottom_percent": {"Fe 3d": 92, "F 2p": 8, "the rest": 1}, "shares_of_the_highest_filled_state_percent": {"F 2p": 74, "Fe 3d": 24, "the rest": 1}, "shares_of_the_lowest_empty_state_percent": {"Fe 3d": 93, "F 2p": 6, "the rest": 1}, "other_spins_edge_below_the_valence_band_top_eV": 0.3, "other_spins_edge_above_the_conduction_band_bottom_eV": 0.25, "top_and_bottom_have_opposite_spins": false}, "ground_state": {"method": "r²SCAN+U", "program": "our DFT code", "energy_above_hull_meV_per_atom": 9, "magnetic_order": "ferrimagnetic", "kind_of_order_is_decided_in_this_method": false}, "notes_on_the_results": {"notes": ["The remaining notes are on the crystal's structure and ground state.", "The magnetic order is undecided, since the lowest states are too close to rank with confidence."]}, "run_times": {"this_property": ["Our DFT code, r²SCAN+U single point with density of states (44 atoms, 48 k-points, 384-point k-mesh for the density of states, spin-polarised): 5.0 min on 16 vCPUs (AMD EPYC)."]}}